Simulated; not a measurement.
{"formula": "LaCo12B6", "space_group": "R-3m", "property": "plasma frequency and Fermi velocity", "method": {"name": "r²SCAN", "program": "The DFT code and BoltzTraP2 26.3.1", "known_error": "In our tests on 28 metals, its plasma frequencies missed the measured ones by 13% in the median and were mostly too high, most of all in the magnets Fe and FeSn, at 1.7 and 2.6 times the measured."}, "notes": ["BoltzTraP2 interpolated the bands from 358 irreducible k-points. The sums over the Fermi surface are at 300 K, without spin–orbit coupling. The plasma frequency is Drude's, unscreened. All electrons are taken to have one mean free path λ, which isn't calculated. Correlations that make electrons heavier are left out.", "These are the figures of the magnetic order that is given, and can change much with that order.", "The remaining notes are on the crystal's structure and ground state.", "r²SCAN can give a metal moments that are too large, or that the real one lacks, and can choose the wrong order."], "values": {"plasma_frequency_eV": 2.67, "rms_fermi_velocity_1e5_m_per_s": 2.24, "resistivity_times_mean_free_path_1e-16_ohm_m2": 18.2, "lowest_plasma_frequency_eV": 2.38, "highest_plasma_frequency_eV": 2.81, "resistivity_times_mean_free_path_along_best_axis_1e-16_ohm_m2": 17.9, "resistivity_times_mean_free_path_along_worst_axis_1e-16_ohm_m2": 18.7, "spin_polarisation_of_current_percent": 55}, "structure": {"cell": {"a": 9.422, "c": 7.408}, "sites": [["La", "3a", 0, 0, 0], ["Co", "18g", 0.3659, 0, 0.5], ["Co", "18h", 0.092, 0.908, 0.3707], ["B", "18h", 0.1468, 0.8532, 0.6245]], "relaxed_in": "r²SCAN", "starting_structure": "a calculated one from the Materials Project"}, "ground_state": {"method": "r²SCAN", "program": "dft", "energy_above_hull_meV_per_atom": 0, "magnetic_order": "ferromagnetic"}, "notes_on_the_results": {"notes": ["The plasma frequency is 2.81 eV in the ab plane and 2.38 along c, with a root mean square of 2.67.", "The resistivity times λ is 17.9 × 10⁻¹⁶ Ω m² in the ab plane and 18.7 along c, with a harmonic mean of 18.2.", "The mean plasma frequency is 2.35 eV for the majority spin and 1.27 eV for the minority spin, which add in squares. In these sums the two spins have 0.20 and 0.35 states per eV and atom, with root-mean-square velocities of 3.28 and 1.33 × 10⁵ m/s. With one relaxation time, the current's spin polarisation is 55%, in favour of the majority spin."]}, "run_times": {"this_property": ["r²SCAN single point with band energies, 6 runs (19 atoms, 1,024 k-points, spin-polarised): from 37 s (bands at 55 k-points) to 79 s (bands at 146 k-points) on 16 vCPUs, summing to 5.6 min.", "BoltzTraP2, band interpolation and Boltzmann transport, 3 runs (19 atoms): from 7 s (22 bands, 146 irreducible k-points) to 8 s (23 bands, 358 irreducible k-points) on 4 vCPUs (Intel Xeon), summing to 23 s.", "Together these used 91 vCPU-minutes."]}}